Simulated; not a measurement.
{"formula": "Ca5Mg", "space_group": "Cmmm", "property": "orbital make-up of the electronic states", "method": {"name": "r²SCAN, with Löwdin's projections of the states", "program": "our DFT code", "known_error": "In our tests on 61 crystals, our DFT code and VASP agreed within 0.05 eV on a centre and 1 point on a share nine times in ten, but another choice of orbitals often changes a share by 10 to 60% of itself, and typically moves a centre by 0.1 eV, or by 0.3 for an early metal's d and 0.7 for a metal's p."}, "notes": ["Our DFT code projects the states on free atoms' orbitals, made orthogonal by Löwdin's method, and our own script averages over energy, so counts and shares are approximate.", "Densities of states are of both spins, and are converged to about 5%, except beside narrow peaks and in dips. Those at the Fermi level are averaged over about 0.1 eV, so beside a steep edge they take in its tail.", "The rest of the states lies in shells that aren't named, such as most elements' outer s, or in no orbital, as between the atoms. Most metals' empty p shells aren't projected on, so their neighbours' counts and shares take in part of that weight.", "The empty d shell of Ca is projected on for the shares, and not for the counts.", "The d shell of Ca is wide enough to take in part of the neighbours' states, so its weight at the Fermi level can be too high."], "caution": "The crystal's structure or ground state is in some doubt; see the notes after the results.", "values": {"states_at_the_fermi_level_per_eV_per_atom": 1.07, "mean_states_per_eV_per_atom_in_ranges_from_the_fermi_level": {"−1.5 to 0 eV": 0.73, "−0.3 to 0 eV": 1.09, "0 to 0.3 eV": 1.02, "0 to 1.5 eV": 1.35}, "shares_at_the_fermi_level_percent": {"Ca 3d": 68, "the rest": 32}, "states_at_the_fermi_level_per_eV_per_atom_of_its_element": {"Ca 3d": 0.87}}, "structure": {"cell": {"a": 5.343, "b": 15.988, "c": 5.455}, "sites": [["Ca", "2a", 0, 0, 0], ["Ca", "4i", 0, 0.3378, 0], ["Ca", "4j", 0, 0.1581, 0.5], ["Mg", "2c", 0.5, 0, 0.5]], "relaxed_in": "r²SCAN", "starting_structure": "a calculated one from the Materials Project"}, "ground_state": {"method": "r²SCAN", "program": "our DFT code", "energy_above_hull_meV_per_atom": 35, "magnetic_order": "none", "kind_of_order_is_decided_in_this_method": false}, "notes_on_the_results": {"notes": ["This analysis names no shell of its elements.", "Within 1.5 eV of the Fermi level the density of states, per eV and atom and averaged over about 0.1 eV, is highest (1.99) at +1.15 eV. Within 1.5 eV of the Fermi level it is lowest (0.52) at −1.40 eV.", "The remaining notes are on the crystal's structure and ground state.", "The crystal's relaxation moved far from the starting structure.", "The crystal's relaxation began in space group Amm2 with 6 atoms in the primitive cell, and ended within 0.03 Å of the higher symmetry of space group Cmmm.", "A rougher run with a net moment of 1 μB held in the primitive cell lay 7.9 meV per atom lower, so a state with moments probably lies lower."]}, "run_times": {"this_property": ["Our DFT code, r²SCAN single point with density of states (6 atoms, 7×7×7 k-mesh, 2,028-point k-mesh for the density of states): 29 s on 16 vCPUs (Intel Xeon)."]}}